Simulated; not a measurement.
{"formula": "Mg2CoNiAs2", "space_group": "Ibam", "property": "orbital make-up of the electronic states", "method": {"name": "r²SCAN, with Löwdin's projections of the states", "program": "our DFT code", "known_error": "In our tests on 61 crystals, our DFT code and VASP agreed within 0.05 eV on a centre and 1 point on a share nine times in ten, but another choice of orbitals often changes a share by 10 to 60% of itself, and typically moves a centre by 0.1 eV, or by 0.3 for an early metal's d and 0.7 for a metal's p."}, "notes": ["Our DFT code projects the states on free atoms' orbitals, made orthogonal by Löwdin's method, and our own script averages over energy, so counts and shares are approximate.", "A shell's centre is the mean energy of the middle 80% of its filled states, over all its element's atoms, and its marks are the means around their 10% and 90% points. Its count includes its share of the bonds, so a formally empty shell has one too.", "Energies are from the Fermi level, and states are counted down to −12 eV, or −17 for As 4s and As 4p. A shell may have gaps between its marks, so its centre is a mean and needn't be a level. Weight in a distant band can pull a mark far out, and the centre too.", "Densities of states are of both spins, and are converged to about 5%, except beside narrow peaks and in dips. Those at the Fermi level are averaged over about 0.1 eV, so beside a steep edge they take in its tail.", "The rest of the states lies in shells that aren't named, such as most elements' outer s, or in no orbital, as between the atoms. Most metals' empty p shells aren't projected on, so their neighbours' counts and shares take in part of that weight.", "The remaining notes are on the crystal's structure and ground state.", "r²SCAN puts the magnetic metals Cr, Fe and Co too low in energy beside many of their compounds, so one that has been made can seem unstable, most of all where that element is among its competing phases.", "r²SCAN can give a metal moments that are too large, or that the real one lacks, and can choose the wrong order."], "structure": {"cell": {"a": 5.545, "b": 11.993, "c": 5.566}, "sites": [["Mg", "8j", 0.2458, 0.3435, 0], ["Co", "4a", 0, 0, 0.25], ["Ni", "4b", 0.5, 0, 0.25], ["As", "8j", 0.2428, 0.1188, 0]], "relaxed_in": "r²SCAN", "starting_structure": "a calculated one from the Alexandria database"}, "values": {"filled_shells": {"Co 3d": {"electrons_per_atom": 8.0, "centre_eV": -2.07, "lower_mark_eV": -4.2, "upper_mark_eV": -0.6}, "Ni 3d": {"electrons_per_atom": 9.0, "centre_eV": -2.18, "lower_mark_eV": -4.0, "upper_mark_eV": -1.0}, "As 4s": {"electrons_per_atom": 1.7, "centre_eV": -12.09, "lower_mark_eV": -13.0, "upper_mark_eV": -8.0}, "As 4p": {"electrons_per_atom": 4.4, "centre_eV": -4.29, "lower_mark_eV": -6.4, "upper_mark_eV": -1.2}}, "states_at_the_fermi_level_per_eV_per_atom": 0.47, "mean_states_per_eV_per_atom_in_ranges_from_the_fermi_level": {"−1.5 to 0 eV": 0.82, "−0.3 to 0 eV": 0.42, "0 to 0.3 eV": 0.4, "0 to 1.5 eV": 0.33}, "shares_at_the_fermi_level_percent": {"Co 3d": 35, "Ni 3d": 27, "As 4p": 25, "As 4s": 1, "the rest": 12}, "states_at_the_fermi_level_per_eV_per_atom_of_its_element": {"Co 3d": 1.0, "Ni 3d": 0.76, "As 4s": 0.015, "As 4p": 0.36}}, "ground_state": {"method": "r²SCAN", "program": "our DFT code", "energy_above_hull_meV_per_atom": 65, "magnetic_order": "antiferromagnetic"}, "notes_on_the_results": {"notes": ["Within 1.5 eV of the Fermi level the density of states, per eV and atom and averaged over about 0.1 eV, is highest (1.17) at −1.35 eV. It stays above half of that from −2.68 to −0.63 eV, which reaches beyond those 1.5 eV. Within 1.5 eV of the Fermi level it is lowest (0.035) at the upper end of that range."]}, "run_times": {"this_property": ["Our DFT code, r²SCAN single point with density of states (24 atoms, 147 k-points, 864-point k-mesh for the density of states, spin-polarised): 3.7 min on 16 vCPUs (AMD EPYC)."]}}